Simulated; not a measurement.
{"formula": "PdPtSn", "space_group": "P6_3/mmc", "property": "relaxed structure and formation energy", "method": {"name": "r²SCAN", "program": "our DFT code", "known_error": "On alloys and other crystals with few anions or none in our tests, it missed measured formation enthalpies by 0.05 eV per atom and volumes by 1.5% on average. Its competing phases and elements may have used any of our builds. Put on one zero, their energies agreed within 0.13 meV per atom in nine of ten, but about one magnetic run in fifty ended in another state."}, "notes": ["The values with spin–orbit coupling rest on a further run, with no atom moved. All the others leave it out. In our tests on six compounds, our DFT code and VASP differed by 0.01 eV per atom on average in the coupling's effect on the formation energy.", "The hull is built from a list of measured and predicted phases of these elements, in the same method. Most of those were relaxed by a learned potential and then loosely by DFT, which in a few left the potential's cell as it was.", "In our tests the cohesive energies of 22 transition metals missed by 0.4 eV per atom on average, and a compound carries its elements' errors in proportion.", "The states at the Fermi level are averaged over about 0.1 eV.", "The formation energy is relative to fcc Pd (ferromagnetic in r²SCAN, unlike the real metal; the moments lower that metal by about 10 meV per Pd atom), fcc Pt and grey Sn.", "r²SCAN puts grey tin, the reference for Sn, about 0.1 eV per atom too far below white tin, the metal (against the real difference in Mehl et al., arXiv:2010.07168). So a metal's formation energy can be about 0.1 eV too high for each Sn atom, as our fit to measured intermetallics also finds, with a wide scatter. That changes its energy above the hull only where elemental Sn is a competing phase."], "values": {"formation_energy_eV_per_atom": -0.48, "energy_above_hull_meV_per_atom": 43, "cohesive_energy_eV_per_atom": 4.83, "band_gap_eV": 0.0, "states_at_fermi_level_per_eV_per_atom": 0.42, "unenhanced_sommerfeld_coefficient_mJ_per_K2_per_mol_of_atoms": 0.99, "density_g_per_cm3": 13.65, "volume_Å3_per_atom": 17.04, "magnetic_order": "none", "formation_energy_with_spin_orbit_eV_per_atom": -0.449, "band_gap_with_spin_orbit_eV": 0.0, "states_at_fermi_level_with_spin_orbit_per_eV_per_atom": 0.43, "dimensions_of_bonding": 3, "is_polar": false, "nearest_neighbours_Å": {"Pt–Sn": 2.62, "Pd–Pd": 2.86}, "neighbours": {"Pd": "2 Pd at 2.86 Å, 6 Sn at 2.99 Å and 6 Pt at 2.99 Å", "Pt": "5 Sn (3 at 2.62 and 2 at 2.86 Å) and 6 Pd at 2.99 Å", "Sn": "5 Pt (3 at 2.62 and 2 at 2.86 Å) and 6 Pd at 2.99 Å"}, "shortest_distances_of_other_pairs_Å": {"Pt–Pt": 3.88, "Sn–Sn": 3.88}, "lowest_mixture_of_other_formulas": [{"formula": "Pd2PtSn", "space_group": "P4/mmm", "share_of_atoms": 0.667, "formation_energy_eV_per_atom": -0.481, "structure_is_from": "Alexandria"}, {"formula": "PtSn", "space_group": "P6_3/mmc", "share_of_atoms": 0.333, "formation_energy_eV_per_atom": -0.607, "structure_is_from": "the Materials Project"}], "energy_above_that_mixture_meV_per_atom": 43}, "structure": {"cell": {"a": 4.544, "c": 5.719}, "sites": [["Pd", "2a", 0, 0, 0], ["Pt", "2c", "1/3", "2/3", 0.25], ["Sn", "2d", "1/3", "2/3", 0.75]], "relaxed_in": "r²SCAN", "before_relaxation": {"source": "a calculated one from the Open Quantum Materials Database", "space_group": "Pnma", "cell": {"a": 5.701, "b": 4.471, "c": 8.319}, "sites": [["Pd", "4c", 0.0399, 0.25, 0.2094], ["Pt", "4c", 0.2502, 0.25, 0.8853], ["Sn", "4c", 0.2287, 0.25, 0.5639]]}}, "notes_on_the_results": {"notes": ["DFT reaches this structure both by itself and after a learned potential has taken the relaxation's first steps. No distortion of lower symmetry was looked for, except any that an order of spins or orbitals brings, so the crystal may be unstable against one.", "The crystal's relaxation began in space group Pnma with 12 atoms in the primitive cell, and ended within 0.03 Å of the higher symmetry of space group P6_3/mmc.", "Another structure of this formula, one from Alexandria in space group P2_1/m, is level with the crystal, and its volume is about 3% larger.", "No lower state came from starting with parallel spins."]}, "run_times": {"relaxation_and_ground_state": ["The learned potential PET-MAD, first guess at the structure, which DFT may not use (12 atoms): 9 s on 4 vCPUs (AMD EPYC).", "Our DFT code, r²SCAN single point, 10 runs: from 6 s (6 atoms, 384 k-points, light settings) to 41 s (12 atoms, 144 k-points, spin-polarised, light settings) on 4 vCPUs (Intel Xeon), summing to 3.0 min.", "Our DFT code, r²SCAN relaxation, 3 runs (12 atoms, 5 steps): from 15 s (180 k-points) to 23 s (450 k-points) on 16 vCPUs (Intel Xeon), summing to 60 s.", "Our DFT code, r²SCAN relaxation, 2 runs: 12 s (6 atoms, 448 k-points, 4 steps) and 26 s (12 atoms, 72 k-points, 7 steps) on 4 vCPUs (Intel Xeon).", "Our DFT code, r²SCAN single point with band energies (6 atoms, 567 k-points, bands at 201 k-points): 14 s on 4 vCPUs (Intel Xeon).", "Our DFT code, r²SCAN single point with density of states (6 atoms, 245 k-points, 1,960-point k-mesh for the density of states): 11 s on 4 vCPUs (Intel Xeon).", "Our DFT code, r²SCAN+SOC single point with density of states (6 atoms, 245 k-points, 1,960-point k-mesh for the density of states): 15 s on 16 vCPUs (Intel Xeon).", "Together these used 37 vCPU-minutes."]}}